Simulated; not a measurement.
{"formula": "ZrAu2", "space_group": "I4/mmm", "property": "core-level shift in X-ray photoemission", "of": {"line": "Zr 3d", "reference": "zirconium, in space group 194"}, "method": {"name": "r²SCAN without spin–orbit coupling, with a core electron lifted to the Fermi level on one atom in a supercell of 48 atoms, and the valence electrons relaxed (ΔSCF). Our own script subtracts the reference crystal's result", "program": "VASP 6.6.1", "known_error": "Our only tests on magnets were ten lines of Fe, Co, Ni, NiO, Co₃Sn₂S₂, CuBi₂O₄ and VN (to which r²SCAN gives moments), of which divalent Cu's lay 1.5 eV below the measured one, and the others from 0.7 below to 0.4 above, while in ionic oxides without moments most lines were about 1 eV too high."}, "notes": ["A positive shift is a higher binding energy than the reference's. The initial-state part is from the level's depth in the ground state, and the screening part is positive where the hole is screened less well than in the reference. Satellites, vibrations and surfaces are left out.", "The level's depth is from the crystal's own cell, and the screening part from two runs of the supercell with the same settings, with the hole and without. There the hole's atom is a species of its own, and the others may have softer PAW files.", "The reference was calculated at its measured structure."], "caution": "The crystal's structure or ground state is in some doubt; see the notes after the results.", "structure": {"cell": {"a": 3.572, "c": 8.819}, "sites": [["Zr", "2a", 0, 0, 0], ["Au", "4e", 0, 0, 0.3317]], "relaxed_in": "r²SCAN", "starting_structure": "a calculated one from the Materials Project"}, "values": {"binding_energy_from_the_fermi_level_eV": 179.93, "binding_energy_shift_eV": 1.13, "initial_state_part_eV": 1.25, "screening_part_eV": -0.12, "counted_from": "the Fermi level", "reference_counted_from": "the Fermi level"}, "ground_state": {"method": "r²SCAN", "program": "our DFT code", "energy_above_hull_meV_per_atom": 0, "magnetic_order": "antiferromagnetic", "kind_of_order_is_decided_in_this_method": false}, "notes_on_the_results": {"notes": ["The spins were started in the crystal's antiferromagnetic order. The reference, zirconium, is calculated with no moments allowed, so any shift includes what the moments themselves do.", "The remaining notes are on the crystal's structure and ground state.", "The magnetic order is undecided, since the lowest states are too close to rank with confidence. DFT often gives a metal weak moments that the real one lacks, so this one's may not be real."]}, "run_times": {"this_property": ["VASP, r²SCAN ground state with its core levels, 2 runs: 45 s (2 atoms, 5,733 k-points) and 1.8 min (6 atoms, 768 k-points, spin-polarised) on 16 vCPUs.", "VASP, r²SCAN ΔSCF core-level binding energy from a ground state and a core-hole run, 2 runs: 9.2 min (36 atoms, 48 k-points) and 26 min (48 atoms, 3×3×3 k-mesh, spin-polarised) on 16 vCPUs (AMD EPYC).", "Together these used 10 vCPU-hours.", "Its runs, timed or not, include those on its reference."]}}